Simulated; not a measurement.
{"formula": "CeCu2Zn3", "space_group": "P6/mmm", "property": "a calculation that gave no result", "of": {"calculation": "magnetocrystalline anisotropy", "settings": {"functional": "r2SCAN", "self-consistent": false}}, "method": {"name": "magnetocrystalline anisotropy, for the crystal as relaxed in r²SCAN", "program": "dft"}, "notes": ["The remaining notes are on the crystal's structure and ground state.", "r²SCAN leaves the 4f electron of trivalent Ce at the Fermi level, which can make an insulator a metal. A partly filled 4f shell has several states in r²SCAN, and a calculation can end in one that is up to 0.1 eV per atom above the lowest.", "r²SCAN can give a metal moments that are too large, or that the real one lacks, and can choose the wrong order."], "structure": {"cell": {"a": 5.199, "c": 4.198}, "sites": [["Ce", "1a", 0, 0, 0], ["Cu", "2c", "1/3", "2/3", 0], ["Zn", "3g", 0.5, 0, 0.5]], "relaxed_in": "r²SCAN", "starting_structure": "a measured one from the Crystallography Open Database"}, "ground_state": {"method": "r²SCAN", "program": "dft", "energy_above_hull_meV_per_atom": 0, "magnetic_order": "antiferromagnetic"}, "notes_on_the_results": {"notes": ["The anisotropy is not settled, since the spins' response to spin–orbit coupling could not be solved."]}, "run_times": {"this_calculation": ["r²SCAN single point with force-theorem magnetic anisotropy, stopped by an error (12 atoms, 216 k-points, spin-polarised): 57 s on 16 vCPUs (AMD EPYC)."]}}